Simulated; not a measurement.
{"formula": "Sc4Pt3Ag", "space_group": "R-3m", "property": "optical response and colour of a metal", "method": {"name": "r²SCAN", "program": "dft", "known_error": "In our tests on 21 metals, its reflectance near 633 nm missed the measured one by 4 percentage points in the median, but by 19 to 28 in copper, TiN and AuAl₂, and in an earlier test by 38 in VN."}, "notes": ["The spectrum is that of independent particles, without local fields or spin–orbit coupling. The free electrons' damping isn't calculated, but taken as 0.1 eV. The transitions between bands are smeared by 0.1 eV, and their lifetimes, which would smooth peaks and dips, are left out.", "A reflectance is a flat surface's at normal incidence, and the colour is that of its mirror reflection in daylight. They and ε are means over polarisations. The film is free-standing and has that mean ε, and the sunlight is AM1.5G. The sphere is far smaller than the wavelength, and a value for a range is a mean over photon energy. The dip is the lowest clear local minimum from 390 to 750 nm, and its place is only rough.", "The lowest plasmon is taken as the first energy at which ε₁ rises through zero with an ε₂ under 2, or under 5 if that zero is sharp. The strongest peak of energy loss can lie far higher. Over 8 eV ε₁ often grazes zero, so the plasmon can be many eV wide, and another zero could have counted. Its energy hasn't been tested against measurement."], "values": {"unscreened_plasma_energy_of_free_electrons_eV": 4.83, "least_unscreened_plasma_energy_over_polarisations_eV": 4.66, "polarisation_of_plasmon_and_onset": "none, as they are those of the mean ε", "lowest_plasmon_eV": 12.31, "interband_onset_eV": null, "reflectance_percent": {"450 nm": 21, "550 nm": 42, "633 nm": 58, "650 nm": 60}, "permittivity_at_633_nm": {"ε1": -5.4, "ε2": 6.9}, "dip_in_reflectance": {"wavelength_nm": 440, "reflectance_percent": 20}, "interband_ε2": {"0.5 eV": 94, "0.75 eV": 40, "1 eV": 19, "1.25 eV": 10, "1.5 eV": 8.1, "2 eV": 6.4, "3 eV": 4.3, "5 eV": 13}, "plasmonic_quality_−ε1/ε2_at_633_nm": 0.77, "colour_CIELAB": {"L*": 72, "a*": 5, "b*": 29, "C*": 29}, "sunlight_absorbed_by_an_opaque_piece_percent": 37, "daylight_through_a_10_nm_film_percent": 56, "width_of_hyperbolic_range_eV": 0.0, "absorption_of_a_small_sphere_in_water_um2_per_um3": {"400 to 700 nm": 30, "700 to 1350 nm": 6.1}, "mean_interband_ε2_from_800_to_2500_nm": 28}, "structure": {"cell": {"a": 4.679, "c": 22.976}, "sites": [["Sc", "6c", 0, 0, 0.1222], ["Sc", "6c", 0, 0, 0.3722], ["Pt", "3a", 0, 0, 0], ["Pt", "6c", 0, 0, 0.2472], ["Ag", "3b", 0, 0, 0.5]], "relaxed_in": "r²SCAN", "starting_structure": "a calculated one from the Alexandria database"}, "ground_state": {"method": "r²SCAN", "program": "dft", "energy_above_hull_meV_per_atom": 5, "magnetic_order": "none"}, "notes_on_the_results": {"notes": ["The free electrons' plasma energy is 4.83 eV (4.9 across c and 4.7 along c). The mean ε₁ first rises through zero at 2.55 eV, but with an ε₂ of 4.7 that is too damped to count as a plasmon. With such a loss a zero counts only if its width is under a fifth of its energy, and this one's width is 1.15 eV. The lowest zero that is sharp, or has little loss, is the plasmon at 12.31 eV.", "Up to 8 eV, the mean ε₂ of the transitions between bands has a local peak of 15 at 4.8 eV. It is already over 1 at 0.3 eV, the lowest energy that is looked at, so no onset is given. A clear window, in which it stays under 1 just above the plasmon, is looked for only where the plasmon lies under 5 eV.", "Between 0.5 and 5 eV, a small sphere of it in water absorbs with its most prominent peak at 2.20 eV, where its cross-section for each volume is 41 μm² per μm³ and ε is −2.6 + 5.2i. The sphere's plasmon needs ε₁ near −3.5 and a small ε₂.", "From 5.05 eV to 5.19 eV, ε₁ is negative for one polarisation and positive for another, and that is the widest of several such stretches. But to count as hyperbolic it has to be larger in size than ε₂ in both, and no such range is 0.05 eV wide. Within that stretch it comes nearest at 5.13 eV, where ε is 0.57 + 13i across c and −0.62 + 14i along c."]}, "run_times": {"this_property": ["r²SCAN single point with independent-particle optics (8 atoms, 500 k-points, 78 empty bands): 38 min on 4 vCPUs (AMD EPYC)."]}}